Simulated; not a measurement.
{"formula": "TmCuSn", "space_group": "P6_3/mmc", "property": "Mössbauer parameters", "of": {"nucleus": "119Sn"}, "method": {"name": "r²SCAN", "program": "our DFT code", "known_error": "In our tests its isomer shifts missed 27 measured ones by 0.12 mm/s on average, and its splittings were typically a quarter off, and too large for tin(II)."}, "notes": ["The parameters are for atoms at rest. Velocities are for the γ ray of 23.87 keV. The splitting has the sign of eQVzz, for the excited level's tabulated quadrupole moment Q of −132 mb (Stone, IAEA, INDC(NDS)-0833, 2021).", "The isomer shift is against CaSnO₃ or SnO₂, from the density at the nucleus by a straight line that is fitted to the measured shifts of 27 sites. How well it ranks similar crystals hasn't been tested. Any hyperfine field from the 4f moments of Tm is left out.", "Spin–orbit coupling is left out, which can move the gradients at and beside Sn. In our tests it moved some heavy elements' by next to nothing, and Bi's in Bi₂Se₃ by over half.", "The remaining notes are on the crystal's structure and ground state.", "A real form can lie above another if it is made at high pressure or temperature. DFT can also misrank two forms, as r²SCAN puts rutile above anatase, and hcp Co above bcc.", "Tm is calculated as trivalent, with its 4f electrons held in the core, so their moment and levels are left out. Its PAW file is pslibrary's, regenerated with an added f projector that was set by agreement with VASP.", "The ground state's values with spin–orbit coupling are our DFT code's without it, plus the changes that VASP finds in r²SCAN, since our DFT code can't add it with our PAW files that hold 4f electrons in the core."], "values": {"sites": {"Sn": {"isomer_shift_mm_per_s": 1.62, "quadrupole_splitting_mm_per_s": -0.36, "Vzz_1e21_V_per_m2": 4.34, "asymmetry": 0, "Vzz_axis": "along c"}}}, "structure": {"cell": {"a": 4.448, "c": 7.311}, "sites": [["Tm", "2a", 0, 0, 0], ["Cu", "2c", "1/3", "2/3", 0.25], ["Sn", "2d", "1/3", "2/3", 0.75]], "relaxed_in": "r²SCAN", "starting_structure": "a calculated one from the Materials Project"}, "ground_state": {"method": "r²SCAN", "program": "our DFT code", "energy_above_hull_meV_per_atom": 87, "magnetic_order_without_4f_moments": "none"}, "notes_on_the_results": {"notes": ["By Löwdin's projections, Sn's valence shell holds 1.34 s and 3.46 p electrons, of which the p orbital along the axis of Vzz holds 1.16 electrons, and the two across it 1.15 each on average. These counts move charge from anions to cations, so they compare only between sites with like neighbours, and to about 0.03 electron. In our tests an imbalance of under 0.2 electron followed the gradient poorly. In a few test crystals an s electron was worth about +3.6 mm/s of shift, and a p electron −0.4.", "The remaining notes are on the crystal's structure and ground state.", "The crystal lies 87 meV per atom above another structure of this formula, one built by analogy with a form of TmAuSn, in space group F-43m."]}, "run_times": {"this_property": ["Our DFT code, r²SCAN single point with electric field gradients, 2 runs (6 atoms): 15 s (1,764 k-points) and 29 s (3,564 k-points) on 4 vCPUs (AMD EPYC).", "Our DFT code, r²SCAN single point (6 atoms, 847 k-points): 12 s on 4 vCPUs (AMD EPYC).", "Together these used 3.7 vCPU-minutes."]}}